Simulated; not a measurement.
{"formula": "Mg3(BO3)2", "space_group": "Pnnm", "property": "electronic permittivity and Born charges", "method": {"name": "HSE06 perturbation theory, with the ions held, on the structure from r²SCAN", "program": "dft", "known_error": "In our tests of HSE06 on 19 crystals without moments, the electronic permittivity was typically 2% from the measured one, and at worst 35% too low."}, "notes": ["The indices and the reflectance, at normal incidence, hold well below the gap and above the vibrations, and the polarisability is by Clausius and Mossotti's relation. A single permittivity is a mean over directions, and the single index and the reflectance follow from the mean electronic permittivity. The principal indices are listed lowest first, and the birefringence is their spread.", "Tensors have x along a and y in the plane of a and b, and a Born tensor is that of the atom at its site's listed position, with a row for each direction of the field. An element's sites are numbered in the structure's order.", "The structure's stability wasn't tested in HSE06.", "The remaining notes are on the crystal's structure and ground state.", "The gap in r²SCAN is typically 20 to 30% too narrow, by our tests."], "structure": {"cell": {"a": 4.499, "b": 5.39, "c": 8.411}, "sites": [["Mg", "2a", 0, 0, 0], ["Mg", "4f", 0, 0.5, 0.1867], ["B", "4g", 0.4539, 0.2555, 0], ["O", "4g", 0.2508, 0.6793, 0], ["O", "8h", 0.2019, 0.7044, 0.3609]], "relaxed_in": "r²SCAN", "starting_structure": "a measured one from the Crystallography Open Database"}, "values": {"electronic_permittivity": 2.71, "refractive_index": 1.65, "principal_refractive_indices": [1.639, 1.639, 1.66], "birefringence": 0.021, "reflectance_below_the_gap": 0.06, "electronic_polarisability_Å3_per_formula_unit": 8.84, "electronic_permittivity_tensor": [[2.75, 0, 0], [0, 2.69, 0], [0, 0, 2.69]], "born_charges_e": [{"site": "Mg1", "mean": 2.01, "tensor": [[2.26, -0.02, 0], [0.09, 2.14, 0], [0, 0, 1.62]]}, {"site": "Mg2", "mean": 2.14, "tensor": [[2.08, -0.04, 0], [0.01, 2.06, 0], [0, 0, 2.27]]}, {"site": "B", "mean": 2.11, "tensor": [[2.51, 0.4, 0], [0.46, 1.5, 0], [0, 0, 2.32]]}, {"site": "O1", "mean": -1.8, "tensor": [[-2.41, -0.17, 0], [-0.21, -1.7, 0], [0, 0, -1.29]]}, {"site": "O2", "mean": -1.72, "tensor": [[-1.65, 0.01, 0.31], [0.04, -1.46, -0.21], [0.31, -0.09, -2.05]]}]}, "measured": ["Measured: refractive index 1.67 (single crystal, at 589 nm, greatest principal value).", "Measured: refractive index 1.652 (single crystal, at 589 nm, least principal value).", "Measured: refractive index 1.6537 (orthorhombic, at 589 nm, middle principal value)."], "ground_state": {"method": "r²SCAN", "program": "dft", "energy_above_hull_meV_per_atom": 0, "magnetic_order": "none"}, "run_times": {"this_property": ["HSE06 single point (22 atoms, 18 k-points): 9 s on 16 vCPUs (AMD EPYC).", "HSE06 DFPT permittivity and Born charges with their ground state (22 atoms, 18 k-points): 3.2 min on 16 vCPUs (AMD EPYC).", "Together these used 54 vCPU-minutes."]}}